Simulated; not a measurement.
{"formula": "NaTl2MnCl6", "space_group": "I4/m", "property": "refractive index and optical absorption", "method": {"name": "r²SCAN+U+rVV10 by independent particles, moved to HSE06's gap, without excitons, local fields, phonons or spin–orbit coupling", "program": "dft", "known_error": "We have no test on magnets, and in our tests on 54 other crystals with direct gaps over 1.2 eV, it missed the refractive index measured below the gap by 3% on average."}, "notes": ["The onsets share the error of HSE06's gap. In our tests on 44 magnetic insulators of 3d metals, HSE06 missed the measured gap, mostly an edge of absorption, by 0.7 eV on average, and was usually too wide.", "Coordinates of k are in the reciprocal axes of the conventional cell.", "The remaining notes are on the crystal's structure and ground state.", "In our tests on five chlorides and bromides, the gap in r²SCAN with a U was up to 1.5 eV too narrow.", "r²SCAN+U+rVV10 can choose the wrong magnetic order, or give one to a crystal that really has none."], "caution": "Some of these results are doubtful; see the notes after them.", "structure": {"cell": {"a": 6.866, "c": 10.667}, "sites": [["Na", "2a", 0, 0, 0], ["Tl", "4d", 0, 0.5, 0.25], ["Mn", "2b", 0, 0, 0.5], ["Cl", "4e", 0, 0, 0.255], ["Cl", "8h", 0.2135, 0.3267, 0]], "relaxed_in": "r²SCAN+U+rVV10 (U = 1.7 eV on Mn)", "starting_structure": "a calculated one from the Open Quantum Materials Database"}, "values": {"refractive_index_at_long_wavelengths": 2.03, "electronic_permittivity": 4.13, "refractive_index_at_589_nm": 1.99, "refractive_index_at_589_nm_by_polarisation": {"across c": 2.08, "along c": 1.81}, "birefringence_at_long_wavelengths": 0.128, "birefringence_at_589_nm": 0.27, "abbe_number": null, "onset_of_direct_absorption_at_1_per_μm_eV": 1.72, "onset_above_band_gap_eV": 0.1, "onset_of_direct_absorption_at_10_per_μm_eV": 2.84, "direct_absorption_at_589_nm_per_μm": 2.5, "efficiency_of_an_ideal_solar_cell_0.5_μm_thick_by_direct_absorption_percent": 25.1}, "ground_state": {"method": "r²SCAN+U+rVV10", "program": "dft", "energy_above_hull_meV_per_atom": 49, "magnetic_order": "ferromagnetic"}, "notes_on_the_results": {"notes": ["Every transition is moved up by 0.86 eV, which makes the least direct gap 1.66 eV, as in HSE06. The band gap in HSE06 is 1.62 eV, and without a phonon or the flip of a spin nothing is absorbed between the two.", "The transition across r²SCAN+U+rVV10's least direct gap, at a point near k = (0.5, 0.5, 0.33), is weak: its Kane energy 2|p|²/m is 0.02 eV, as a mean over polarisations (0.03 across c and 0.00 along c). The first transition at that point whose mean Kane energy is 1 eV or more lies 2.87 eV higher.", "The polarisations' onsets lie close together: their spread, from where one reaches 1 per μm to where all do, is 0.05 eV.", "Up to 9 eV, the mean ε₂, smoothed by 0.1 eV, has 5 peaks, of which the lowest in energy and the most prominent are 1.1 at 1.9 eV, 1.4 at 2.9 eV, 2.7 at 4.8 eV and 5.7 at 7.5 eV.", "Light of 589 nm lies above the direct gap, so the index there is the real part of a complex one, which we haven't tested and which can change fast with the wavelength. The mean index rises by 0.2977 from 656 to 486 nm, for an Abbe number of 3.3, which doesn't count, since the crystal absorbs at or near those wavelengths.", "Sunlight (AM1.5G) offers 24.8 mA/cm² above the band gap of 1.62 eV, of which a film 500 nm thick on a mirror, with no reflection at its front, absorbs 20.7. With only the radiative loss of a perfect absorber with that gap, a film's efficiency would be 25.1%. That is as uncertain as the absorption near the edge.", "The shift exceeds the gap that it corrects, so the strength of the absorption near the edge is uncertain. Where that absorption is strong, the index is uncertain too, even at long wavelengths. In a magnet one shift for all transitions is crude, and those within an ion's own shell, which colour many such crystals, are missing. If p, d or f levels of Tl form a band edge, spin–orbit coupling mixes them, which can brighten a weak or forbidden transition, though not one that parity forbids."]}, "run_times": {"this_property": ["HSE06 single point with band energies (10 atoms, 3×3×3 k-mesh, bands at 6 k-points, spin-polarised): 26 s on 16 vCPUs (Intel Xeon).", "r²SCAN+U+rVV10 single point with independent-particle optics (10 atoms, 256 k-points, 128-point k-mesh for the optics, 100 bands, k·p interpolation between the k-points, spin-polarised): 45 s on 16 vCPUs (Intel Xeon).", "r²SCAN+U+rVV10 single point with independent-particle optics (10 atoms, 256 k-points, 1 k-point for the optics, 21 empty bands, spin-polarised): 34 s on 16 vCPUs (Intel Xeon).", "Together these used 28 vCPU-minutes."]}}